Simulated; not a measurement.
{"formula": "CoTi2Se4", "space_group": "C2/m", "property": "shifts of the vibrations at Γ with pressure", "method": {"name": "harmonic modes at Γ, from force constants by displacements in r²SCAN, in cells with 2% less and more volume, with the shape and atoms relaxed, in the same magnetic order", "program": "The DFT code, with our own scripts for the modes and their slopes", "known_error": "In our only test on a metal, Sb, the slope was nearly twice the measured one, while in 14 insulators without moments, half of 62 measured slopes, all under 10 cm⁻¹ per GPa, were met within 0.4."}, "notes": ["A Grüneisen parameter is −d ln ν/d ln V, and a slope is that times the frequency over the bulk modulus, both at zero pressure and 0 K.", "In our tests, two codes' Grüneisen parameters differed by up to 0.15 for lines above 170 cm⁻¹, and mostly by up to 0.4 for those from 90 to 150, and none under 90 was compared. For a line near 90 cm⁻¹ that pressure softens fast, they were −5.9 and −4.4.", "In our tests on 20 non-magnetic metals in r²SCAN, 1.5 times the k-points along each axis changed the highest line's Grüneisen parameter by 3% or less in 18, and by 10 and 14% in the other two.", "The magnetic order lowers the symmetry, and so splits some lines. Their means are given.", "The cell's angles change too, so the axes' changes needn't add up to the volume's.", "The k-points can move a metal's low modes far: in our tests a denser mesh raised one by half in one metal, and made a large imaginary one real in another.", "Wavevectors q are in the reciprocal axes of the conventional cell.", "The remaining notes are on the crystal's structure and ground state.", "Without a U, r²SCAN can turn an insulating sulfide or selenide with moments into a metal, as r²SCAN did GaV₄S₈ in our tests, though most such metals had no gap in HSE06 either.", "r²SCAN can give a metal moments that are too large, or that the real one lacks, and can choose the wrong order.", "r²SCAN puts the magnetic metals Cr, Fe and Co too low in energy beside many of their compounds, so this crystal's energy above the hull may be too high."], "caution": "Some of these results are doubtful; see the notes after them.", "structure": {"cell": {"a": 13.382, "b": 3.599, "c": 6.223, "beta": 117.6}, "sites": [["Co", "2a", 0, 0, 0], ["Ti", "4i", 0.2494, 0, 0.2648], ["Se", "4i", 0.1182, 0, 0.4538], ["Se", "4i", 0.3757, 0, 0.0429]], "relaxed_in": "r²SCAN", "starting_structure": "a calculated one from the Materials Project"}, "values": {"highest_mode_slope_cm-1_per_GPa": 4.4, "highest_mode_gruneisen_parameter": 1.01, "least_gruneisen_parameter_of_modes_from_50_cm-1": 0.88, "modes": [{"frequency_cm-1": 110, "symmetry": "Ag", "allowed_in": "Raman", "gruneisen_parameter": 1.0, "slope_cm-1_per_GPa": 1.5, "kinetic_energy_and_motion": "Se 80%, Ti 20%"}, {"frequency_cm-1": 115, "symmetry": "Bg", "allowed_in": "Raman", "gruneisen_parameter": 1.1, "slope_cm-1_per_GPa": 1.8, "kinetic_energy_and_motion": "Se 71%, Ti 29%"}, {"frequency_cm-1": 120, "symmetry": "Bu", "allowed_in": "infrared", "gruneisen_parameter": 3.6, "slope_cm-1_per_GPa": 6.1, "kinetic_energy_and_motion": "Co 73%, Se 22%; stretches Co–Se"}, {"frequency_cm-1": 125, "symmetry": "Au", "allowed_in": "infrared", "gruneisen_parameter": 1.8, "slope_cm-1_per_GPa": 3.1, "kinetic_energy_and_motion": "Co 55%, Se 37%"}, {"frequency_cm-1": 138, "symmetry": "Ag", "allowed_in": "Raman", "gruneisen_parameter": 1.7, "slope_cm-1_per_GPa": 3.3, "kinetic_energy_and_motion": "Se 64%, Ti 36%"}, {"frequency_cm-1": 143, "symmetry": "Bu", "allowed_in": "infrared", "gruneisen_parameter": 2.2, "slope_cm-1_per_GPa": 4.4, "kinetic_energy_and_motion": "Co 66%, Se 22%; stretches Co–Se"}, {"frequency_cm-1": 154, "symmetry": "Bg", "allowed_in": "Raman", "gruneisen_parameter": 1.4, "slope_cm-1_per_GPa": 3.1, "kinetic_energy_and_motion": "Se 97%"}, {"frequency_cm-1": 165, "symmetry": "Ag", "allowed_in": "Raman", "gruneisen_parameter": 1.0, "slope_cm-1_per_GPa": 2.3, "kinetic_energy_and_motion": "Se 87%"}, {"frequency_cm-1": 176, "symmetry": "Au", "allowed_in": "infrared", "gruneisen_parameter": 2.18, "slope_cm-1_per_GPa": 5.4, "kinetic_energy_and_motion": "Se 66%, Co 28%; stretches Co–Se"}, {"frequency_cm-1": 176, "symmetry": "Bu", "allowed_in": "infrared", "gruneisen_parameter": 2.23, "slope_cm-1_per_GPa": 5.5, "kinetic_energy_and_motion": "Se 75%, Co 24%; stretches Co–Se"}, {"frequency_cm-1": 197, "symmetry": "Bg", "allowed_in": "Raman", "gruneisen_parameter": 1.77, "slope_cm-1_per_GPa": 4.9, "kinetic_energy_and_motion": "Ti 68%, Se 32%; stretches Ti–Se"}, {"frequency_cm-1": 206, "symmetry": "Ag", "allowed_in": "Raman", "gruneisen_parameter": 0.88, "slope_cm-1_per_GPa": 2.6, "kinetic_energy_and_motion": "Se 96%"}, {"frequency_cm-1": 209, "symmetry": "Bu", "allowed_in": "infrared", "gruneisen_parameter": 1.33, "slope_cm-1_per_GPa": 3.9, "kinetic_energy_and_motion": "Se 76%, Ti 21%"}, {"frequency_cm-1": 210, "symmetry": "Au", "allowed_in": "infrared", "gruneisen_parameter": 1.7, "slope_cm-1_per_GPa": 5.0, "kinetic_energy_and_motion": "Ti 66%, Se 29%; stretches Ti–Se"}, {"frequency_cm-1": 220, "symmetry": "Bu", "allowed_in": "infrared", "gruneisen_parameter": 1.37, "slope_cm-1_per_GPa": 4.2, "kinetic_energy_and_motion": "Se 46%, Ti 46%; stretches Ti–Se"}, {"frequency_cm-1": 228, "symmetry": "Ag", "allowed_in": "Raman", "gruneisen_parameter": 1.71, "slope_cm-1_per_GPa": 5.5, "kinetic_energy_and_motion": "Se 53%, Ti 47%; stretches Ti–Se"}, {"frequency_cm-1": 281, "symmetry": "Ag", "allowed_in": "Raman", "gruneisen_parameter": 1.06, "slope_cm-1_per_GPa": 4.2, "kinetic_energy_and_motion": "Ti 79%, Se 21%; stretches Ti–Se"}, {"frequency_cm-1": 308, "symmetry": "Bu", "allowed_in": "infrared", "gruneisen_parameter": 1.01, "slope_cm-1_per_GPa": 4.4, "kinetic_energy_and_motion": "Ti 75%, Se 25%; stretches Ti–Se"}], "bulk_modulus_GPa": 71, "percent_change_of_axes_for_1_percent_of_volume": {"a": 0.38, "b": 0.29, "c": 0.36}}, "ground_state": {"method": "r²SCAN", "program": "dft", "energy_above_hull_meV_per_atom": 25, "magnetic_order": "antiferromagnetic"}, "notes_on_the_results": {"notes": ["If it's really a metal, free electrons largely hide the infrared lines.", "Its harmonic spectrum, by frozen waves, has a mode of 91i cm⁻¹ at q = (1/2, 1/2, 0), so the crystal may distort at 0 K, and all of this is for the undistorted structure. r²SCAN can invent an imaginary mode in a magnetic metal: in our test it gave a stable ferromagnet (hcp Co) a large one, in two programs."]}, "run_times": {"this_property": ["r²SCAN relaxation in a fixed cell, 9 runs (14 atoms, 7×7×7 k-mesh, spin-polarised): from 39 s (2 steps) to 91 s (4 steps) on 16 vCPUs (AMD EPYC), summing to 9.8 min.", "r²SCAN finite-difference Γ-point phonons with their ground state, 3 runs (14 atoms, 7×7×7 k-mesh, spin-polarised): 1.8 to 2.5 h each on 16 vCPUs, summing to 6.7 h.", "Together these used 109 vCPU-hours."]}}